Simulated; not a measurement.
{"formula": "FeSn(BO3)2", "space_group": "P-1", "property": "electric field gradients and quadrupole couplings", "method": {"name": "r²SCAN+U (U = 2.5 eV on Fe)", "program": "dft", "known_error": "In our tests on 74 crystals, none a known magnet or with a U, 83 quadrupole couplings lay typically 10% from the measured ones, but small ones can be far off, and in four salts with nearly degenerate d orbitals Fe's Mössbauer splittings were mostly 1.6 to 3 times too large."}, "notes": ["The gradients are for atoms at rest. Vzz is the tensor's principal value of largest size. A coupling is the size of eQVzz/h, for the isotope's tabulated quadrupole moment Q (Stone, IAEA, INDC(NDS)-0833, 2021). A site's number counts its element's sites in the structure's order.", "Spin–orbit coupling is left out, which can move the gradients at and beside Sn. In our tests it moved some heavy elements' by next to nothing, and Bi's in Bi₂Se₃ by over half.", "The gradients are those of the magnetic state, whose order, uneven filling of the orbitals or slight distortion can give a site a gradient or an asymmetry that the structure's symmetry forbids. Where it makes a site's atoms differ, the largest is given. An NQR line leaves out the hyperfine field of that order, which would split it.", "The remaining notes are on the crystal's structure and ground state.", "The crystal's structure is within 0.1 Å of space group R-3.", "In our tests on oxides, the gap in r²SCAN with a U missed measured ones by 0.5 eV on average, and was about as often too wide as too narrow.", "r²SCAN+U can choose the wrong magnetic order, or give one to a crystal that really has none.", "With a U, an order of the d orbitals can distort a crystal far more than it really does."], "caution": "The crystal's structure or ground state is in some doubt; see the notes after the results.", "values": {"sites": {"Fe": {"Vzz_1e21_V_per_m2": 19.7, "asymmetry": 0.04}, "Sn": {"Vzz_1e21_V_per_m2": -2.56, "asymmetry": 0.29}, "B": {"Vzz_1e21_V_per_m2": 2.78, "asymmetry": 0.02, "Vzz_axis": "at 90° to its shortest bond (to O)", "isotope": "11B", "quadrupole_coupling_size_MHz": 2.73, "highest_NQR_line_MHz": 1.36}, "O1": {"Vzz_1e21_V_per_m2": -8.38, "asymmetry": 0.6, "isotope": "17O", "quadrupole_coupling_size_MHz": 5.19, "highest_NQR_line_MHz": 1.47}, "O2": {"Vzz_1e21_V_per_m2": -8.46, "asymmetry": 0.62, "isotope": "17O", "quadrupole_coupling_size_MHz": 5.23, "highest_NQR_line_MHz": 1.47}, "O3": {"Vzz_1e21_V_per_m2": -8.31, "asymmetry": 0.65, "isotope": "17O", "quadrupole_coupling_size_MHz": 5.14, "highest_NQR_line_MHz": 1.44}}}, "structure": {"cell": {"a": 4.731, "b": 4.749, "c": 5.739, "alpha": 90.47, "beta": 113.99, "gamma": 119.7}, "sites": [["Fe", "1a", 0, 0, 0], ["Sn", "1g", 0, 0.5, 0.5], ["B", "2i", 0.4921, 0.2462, 0.7396], ["O", "2i", 0.2072, 0.9544, 0.742], ["O", "2i", 0.2133, 0.7464, 0.2599], ["O", "2i", 0.4835, 0.5314, 0.7401]], "relaxed_in": "r²SCAN+U (U = 2.5 eV on Fe)", "starting_structure": "a calculated one, made by putting other elements into a structure from the Materials Project or the Crystallography Open Database and relaxing it with the learned potential PET-OMat"}, "ground_state": {"method": "r²SCAN+U", "program": "dft", "energy_above_hull_meV_per_atom": 0, "magnetic_order": "antiferromagnetic"}, "notes_on_the_results": {"notes": ["By Löwdin's projections, B's p orbital along the axis of Vzz holds 0.51 electrons, and the two across it 0.64 each on average. These counts move charge from anions to cations, so they compare only between sites with like neighbours, and to about 0.03 electron. In our tests an imbalance of under 0.2 electron followed the gradient poorly.", "The remaining notes are on the crystal's structure and ground state.", "The crystal's relaxation began in space group R-3 with 10 atoms in the primitive cell, and didn't keep that symmetry.", "The electrons with a U may settle in several states, and this is the lowest that a search found in this cell."]}, "run_times": {"this_property": ["r²SCAN+U single point with electric field gradients (20 atoms, 216 k-points, spin-polarised): 39 s on 16 vCPUs (AMD EPYC).", "r²SCAN+U single point (20 atoms, 216 k-points, spin-polarised): 48 s on 16 vCPUs (AMD EPYC).", "Together these used 23 vCPU-minutes."]}}